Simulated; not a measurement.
{"formula": "C8H6CuN8", "space_group": "C2/c", "property": "Bader charges", "method": {"name": "r²SCAN+rVV10, with Bader's analysis of the density", "program": "our DFT code", "known_error": "In our tests on over 100 crystals, our DFT code's and VASP's mean charges of an element differed by 0.01 e in the median, and by about 0.3 e at most, in perchlorates, where our DFT code's match a calculation with all the electrons."}, "notes": ["Sites are numbered by element in the order of the structure's list, and are given only where an element's atoms differ by 0.05 e or more.", "A Bader charge is not an oxidation state: in a salt it's usually smaller, and in an alloy it also counts how the atoms share the space.", "Our own script averages the atoms' charges, and gives any maximum of the density on a bond between two like atoms of a non-metal or metalloid to those atoms.", "The remaining notes are on the crystal's structure and ground state.", "Without a U, the gap in r²SCAN+rVV10 of a compound with moments on an open d shell can be several times too narrow.", "r²SCAN+rVV10 can choose the wrong magnetic order, or give one to a crystal that really has none."], "caution": "The crystal's structure or ground state is in some doubt; see the notes after the results.", "structure": {"cell": {"a": 12.884, "b": 7.354, "c": 11.743, "beta": 86.58}, "sites": [["Cu", "4a", 0, 0, 0], ["C", "8f", 0.138, 0.2672, 0.3524], ["C", "8f", 0.1615, 0.4603, 0.1876], ["C", "8f", 0.1959, 0.3984, 0.2916], ["C", "8f", 0.2127, 0.0357, 0.6645], ["N", "8f", 0.0534, 0.2255, 0.9191], ["N", "8f", 0.091, 0.1543, 0.401], ["N", "8f", 0.131, 0.5101, 0.1017], ["N", "8f", 0.1363, -0.018, 0.6289], ["H", "8f", 0.0071, 0.3116, 0.5936], ["H", "8f", 0.1035, 0.2936, -0.0322], ["H", "8f", 0.0903, 0.195, 0.8426]], "relaxed_in": "r²SCAN+rVV10", "starting_structure": "a calculated one from the Materials Cloud three-dimensional crystals database, as copied in the data set Massive Atomic Diversity"}, "values": {"mean_charges_e": {"Cu": 1.24, "C": 0.8, "N": -1.28, "H": 0.44}, "charges_of_unlike_sites_e": {"C1": 0.98, "C2": 0.94, "C3": 0.34, "C4": 0.94, "N1": -1.13, "N2": -1.36, "N3": -1.32, "N4": -1.32}, "mean_basin_volumes_Å3": {"Cu": 9.3, "C": 10.2, "N": 19.6, "H": 3.9}}, "ground_state": {"method": "r²SCAN+rVV10", "program": "our DFT code", "energy_above_hull_meV_per_atom": 328, "magnetic_order": "ferromagnetic", "kind_of_order_is_decided_in_this_method": false}, "notes_on_the_results": {"notes": ["The basins leave out 2% of the cell, where the density is under 0.001 electrons per bohr³.", "The remaining notes are on the crystal's structure and ground state.", "The crystal's relaxation moved far from the starting structure.", "The magnetic order is undecided, since the lowest states are too close to rank with confidence."]}, "run_times": {"this_property": ["Our DFT code, r²SCAN+rVV10 single point with Bader charges (46 atoms, 75 k-points, spin-polarised): 67 s on 16 vCPUs (AMD EPYC)."]}}